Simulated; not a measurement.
{"molecule": "AcOtBu", "what": "The cross section and rate for the ionisation of tert-butyl acetate by electrons, with its polarisability, in the gas", "formula": "C6H12O2", "smiles": "CC(C)(C)OC(C)=O", "about": "Each species is calculated as one molecule in vacuum, in its lowest form found. Molecules are chosen to fill series, and some have never been made.", "series": ["The ions of esters, in the gas"], "method": {"structure": "The lowest form found of the neutral, a singlet, from starts that the learned potential OrbMol-v2 proposed. It was relaxed in ωB97X-D3(BJ), in PySCF.", "cross_section": "The binary-encounter-Bethe (BEB) model of Kim and Rudd (Phys. Rev. A 50, 3954), a formula with no fitted constant, on the binding and kinetic energies of Hartree–Fock orbitals from PySCF 2.15.1. Those are in def2-TZVP. The level with the largest share (95%) of the orbital that ωB97X-D3(BJ)'s ion lacks is moved to ωB97M-V's vertical ionisation energy, as is any that lies above that, and the others keep Hartree–Fock's energies, which are often too deep. The rates depend strongly on those levels, so they're rougher than the peak. It's the total over all the ions that a collision gives, but leaves out excitation followed by autoionisation. Orbitals of like energies are listed together.", "on_G₀W₀'s_levels": "The same sum, on ωB97X-D3(BJ)'s orbitals in that basis, with their binding energies from PySCF's G₀W₀ (density-fitted, by analytic continuation), and with no level moved. Each estimates a band of the photoelectron spectrum, without spin–orbit coupling, though beyond about 20 eV a real band often breaks up into satellites. Levels that DFT puts deeper than 40 eV only keep DFT's energies, and are marked so. A level's make-up is Löwdin's, in the free atoms' orbitals.", "dipole_and_polarisability": "ωB97M-V without its VV10 term, in PySCF, with all electrons in x2c-TZVPPall and diffuse functions. The polarisability is the electronic part alone, from the dipole in small static fields."}, "checks_against_measurements": ["On 13 measured peak cross sections of main-group molecules (etchants, CO2 and halides of Si, Ga, Ge and Sn), BEB on Hartree–Fock's levels is off by a mean of 1.54 Å² (20.6%), and it misses the limits that were set beforehand (20% in values, 50% in their differences, and 85% of those with the right sign). Its mean signed error is -9.8%, and its largest is 3.71 Å². Its differences between related molecules are 38% off, and 10 of the 11 that are clearly not zero have the right sign. On those 13, BEB on G₀W₀'s levels is off by 22.7%, and misses the limits too. On 7 more (alcohols, oxides of nitrogen and C2H2), which are too few to judge, the two are off by 12.5% and 20.6%, or 16.1% and 19.5% with a rough value for SiMe4.", "The rates, and the cross sections away from the peak, aren't checked.", "On 240 measured photoelectron bands up to 20 eV, of 50 small closed-shell molecules with no metal (matched in order), G₀W₀ is off by a mean of 0.24 eV (1.6%) and at most 1.0 eV, which passes the limit of 3% that was set beforehand. On 58 measured first bands of closed shells, many with heavy atoms, G₀W₀ is off by a mean of 0.15 eV (1.3%) and at most 0.5 eV, which passes the limit of 3% that was set beforehand. Radicals' aren't checked.", "On 16 measured polarisabilities (of hydrides, halides, three metallocenes and OsO4), ωB97M-V is off by a mean of 0.31 Å³ (3.6%), which passes the limit of 6% that was set beforehand, as do its trends. Its mean signed error is -2.2%, and its largest is 0.93 Å³. Its differences between related molecules are 11% off, and 23 of the 23 that are clearly not zero have the right sign."], "vertical_ionisation_energy_eV": {"ωB97M-V": 9.92, "PBE0-D3(BJ)": 9.67, "r²SCAN-D4": 9.42, "B2GP-PLYP-D3(BJ)": 10.03, "CCSD(T)": 10.07}, "Hartree–Fock_orbitals_[binding_eV,kinetic_eV,electrons]": [[11.7, 59.1, 2, "moved to the ionisation energy"], [12.1, 53.6, 2], [13.0, 43.1, 2], [13.3, 41.2, 2], [13.9, 45.5, 2], [14.2, 31.6, 4], [14.6, 31.6, 2], [15.2, 29.2, 2], [15.5, 35.5, 2], [15.9, 30.0, 2], [16.3, 33.7, 2], [16.5, 28.0, 2], [17.9, 39.1, 2], [18.0, 45.9, 2], [18.5, 44.0, 2], [19.7, 52.8, 2], [22.6, 47.0, 2], [25.6, 35.1, 4], [27.3, 39.0, 2], [29.7, 39.2, 2], [36.8, 75.2, 2], [39.4, 67.2, 2], [306.4, 436.0, 12], [559.5, 794.4, 4]], "BEB_cross_section_Å²": {"10 eV": 0.00646, "12 eV": 0.19, "15 eV": 1.01, "20 eV": 4.31, "30 eV": 10.0, "50 eV": 15.3, "70 eV": 16.9, "100 eV": 16.9, "200 eV": 13.9, "500 eV": 8.35, "1000 eV": 5.11}, "its_peak": {"eV": 84, "Å²": 17.1}, "BEB_rate_coefficient_for_Maxwellian_electrons_m³_per_s": {"kT = 2 eV": {"value": 1.8e-16, "with_the_methods'_highest_and_lowest_ionisation_energies": [1.7e-16, 2.1e-16]}, "kT = 3 eV": {"value": 1.8e-15, "with_the_methods'_highest_and_lowest_ionisation_energies": [1.8e-15, 2e-15]}, "kT = 5 eV": {"value": 1.5e-14, "with_the_methods'_highest_and_lowest_ionisation_energies": [1.5e-14, 1.6e-14]}, "kT = 10 eV": {"value": 9.6e-14, "with_the_methods'_highest_and_lowest_ionisation_energies": [9.6e-14, 9.8e-14]}}, "on_G₀W₀'s_levels": {"G₀W₀_levels_[binding_eV,kinetic_eV,electrons,make-up]": [[10.3, 64.0, 2, "78% O 2p"], [11.0, 59.3, 2, "71% O 2p, 23% C 2p"], [12.0, 47.3, 2, "53% C 2p, 27% O 2p"], [12.5, 40.2, 2, "55% C 2p, 22% O 2p"], [12.7, 45.4, 2, "43% C 2p, 33% O 2p"], [13.4, 32.9, 4, "52% C 2p, 36% H 1s"], [13.8, 33.3, 2, "56% C 2p, 34% H 1s"], [14.3, 29.1, 2, "57% C 2p, 34% H 1s"], [14.4, 37.8, 2, "47% C 2p, 27% H 1s"], [14.9, 30.6, 2, "55% C 2p, 32% H 1s"], [15.1, 34.1, 2, "63% C 2p, 22% H 1s"], [15.4, 28.5, 2, "65% C 2p, 24% H 1s"], [16.2, 37.0, 2, "49% C 2p, 34% O 2p"], [16.2, 51.0, 2, "41% O 2p, 31% C 2p"], [16.7, 40.9, 2, "47% C 2p, 28% O 2p"], [17.6, 46.4, 2, "35% C 2p, 20% H 1s"], [20.4, 47.3, 2, "33% O 2p, 24% C 2p"], [22.7, 35.9, 4, "46% C 2s, 31% H 1s"], [24.0, 39.9, 2, "48% C 2s, 25% H 1s"], [25.9, 40.7, 2, "57% C 2s"], [31.0, 76.1, 2, "61% O 2s, 27% C 2p"], [33.5, 67.2, 2, "55% O 2s, 25% C 2s"], [280.4, 435.5, 12, "99% C 1s", "DFT's"], [523.1, 793.8, 4, "100% O 1s", "DFT's"]], "BEB_cross_section_Å²": {"12 eV": 0.21, "15 eV": 1.53, "20 eV": 5.63, "30 eV": 12.0, "50 eV": 17.7, "70 eV": 19.1, "100 eV": 19.0, "200 eV": 15.4, "500 eV": 9.2, "1000 eV": 5.61}, "its_peak": {"eV": 80, "Å²": 19.3}, "BEB_rate_coefficient_for_Maxwellian_electrons_m³_per_s": {"kT = 2 eV": 2.3e-16, "kT = 3 eV": 2.4e-15, "kT = 5 eV": 1.9e-14, "kT = 10 eV": 1.2e-13}, "agreement": "Its first level, at 10.28 eV, is 4% above ωB97M-V's vertical ionisation energy. Its peak is 13% above that on Hartree–Fock's levels, and its rate at kT = 3 eV is 33% above theirs."}, "in_ωB97M-V": {"dipole_moment_D": 1.95, "mean_polarisability_Å³": 12.3}, "atoms_in_ωB97X-D3(BJ)_Å": "C 0.000 0.000 0.000; C 0.789 -1.270 0.311; C -0.014 -2.510 -0.082; C 1.211 -1.294 1.779; O 1.967 -1.139 -0.552; C 2.930 -2.077 -0.574; C 4.019 -1.688 -1.547; O 2.934 -3.088 0.087; H -0.926 0.024 0.594; H 0.596 0.893 0.242; H -0.266 0.038 -1.067; H 0.532 -3.433 0.150; H -0.966 -2.515 0.472; H -0.245 -2.489 -1.158; H 1.842 -0.420 2.008; H 0.314 -1.244 2.416; H 1.765 -2.209 2.023; H 4.458 -0.725 -1.248; H 4.793 -2.465 -1.563; H 3.592 -1.559 -2.553", "run_times": ["ωB97X-D3(BJ) relaxations of a neutral species, with its vibrations, and its single points in four functionals and with spin–orbit coupling, and its ions at that structure, its Hartree–Fock orbitals and its dipole in small fields, in PySCF (20 atoms): 523 s on 8 vCPUs (AMD EPYC).", "ωB97X-D3(BJ) single points of a neutral and its cation, with the neutral's Hartree–Fock orbitals and G0W0 levels, in PySCF (20 atoms): 99 s on 8 vCPUs (AMD EPYC)."]}